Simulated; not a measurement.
{"formula": "BaAuScSe3", "space_group": "P2_1/m", "property": "Seebeck coefficient against doping and temperature", "of": {"carriers": "electrons"}, "method": {"name": "Boltzmann equation at a constant relaxation time, on r²SCAN's bands with spin–orbit coupling and without rVV10", "program": "The DFT code and BoltzTraP2 26.3.1", "known_error": "In our tests on 18 doped crystals with gaps under 1 eV in r²SCAN, it missed 76 measured coefficients by 24 μV/K in the median, and nine in ten by under 100. Our checks add no k-points between the lines that a note describes, so a value can occasionally be off by several times what they show, above all where many bands cross near an edge, as in a supercell."}, "notes": ["The undoped values hang on the gap, and the coefficient above all on the assumption that electrons and holes have the same relaxation time. At 300 K they hold only for a perfect crystal, since a real one's defects can outnumber so few carriers.", "Each mass is that of one parabolic band with as many electrons and the same conductivity or Seebeck coefficient. Those are of the electrons alone, and count the undoped crystal's own among them.", "While one sign of carrier conducts, the coefficient depends on how the relaxation time changes with energy, and not on its length. The second set of values has scattering in proportion to the density of states, which in doped crystals missed measurements by more, nearly always falling short, and sometimes had the wrong sign.", "The highest power factor is sought among the dopings of 10¹⁷ to 10²¹ per cm³ that give the coefficient the carriers' own sign, and leave the Fermi level within 0.5 eV of the gap.", "Doping only moves the Fermi level in the static crystal's bands, which is crude at 10²¹ per cm³. Phonon drag and polarons are left out, and whether the crystal can be so doped or so heated isn't calculated."], "caution": "Some of these results are doubtful; see the notes after them.", "values": {"net_doping_per_cm3": [1e+18, 1e+19, 1e+20, 1e+21], "seebeck_coefficient_microvolt_per_K": {"300 K": [-467, -274, -99, -20], "600 K": [-198, -332, -156, -38], "900 K": [-86, -196, -191, -55]}, "seebeck_coefficient_with_scattering_by_density_of_states_microvolt_per_K": {"300 K": [-383, -204, -84, 3], "600 K": [-203, -296, -134, 1], "900 K": [-132, -207, -164, -7]}, "seebeck_coefficient_by_axis_microvolt_per_K": {"best conducting": {"300 K": [-460, -268, -104, -17], "600 K": [-85, -349, -161, -31], "900 K": [24, -113, -196, -43]}, "second": {"300 K": [-480, -285, -95, -20], "600 K": [-394, -318, -151, -39], "900 K": [-290, -311, -183, -59]}, "third": {"300 K": [-388, -199, -76, -61], "600 K": [153, -260, -164, -105], "900 K": [140, 8, -230, -135]}}, "conductivity_over_relaxation_time_1e18_per_ohm_m_s": {"300 K": [0.059, 0.57, 5.0, 32], "600 K": [0.14, 0.52, 4.7, 32], "900 K": [0.72, 0.88, 4.4, 31]}, "conductivity_over_relaxation_time_by_axis_1e18_per_ohm_m_s": {"best conducting": {"300 K": [0.09, 0.87, 7.6, 50], "600 K": [0.23, 0.76, 7.2, 49], "900 K": [1.3, 1.4, 6.8, 47]}, "second": {"300 K": [0.081, 0.8, 7.3, 42], "600 K": [0.16, 0.76, 6.7, 42], "900 K": [0.79, 1.1, 6.2, 41]}, "third": {"300 K": [0.0055, 0.047, 0.21, 4.0], "600 K": [0.015, 0.031, 0.22, 4.4], "900 K": [0.083, 0.076, 0.25, 4.8]}}, "undoped_seebeck_coefficient_microvolt_per_K": {"300 K": -47, "600 K": -61, "900 K": -70}, "undoped_seebeck_coefficient_with_scattering_by_density_of_states_microvolt_per_K": {"300 K": -33, "600 K": -88, "900 K": -120}, "undoped_seebeck_coefficient_by_axis_microvolt_per_K": {"best conducting": {"300 K": 131, "600 K": 66, "900 K": 41}, "second": {"300 K": -510, "600 K": -338, "900 K": -284}, "third": {"300 K": 379, "600 K": 260, "900 K": 153}}, "undoped_conductivity_over_relaxation_time_1e18_per_ohm_m_s": {"300 K": 0.0012, "600 K": 0.12, "900 K": 0.71}, "undoped_conductivity_over_relaxation_time_by_axis_1e18_per_ohm_m_s": {"best conducting": {"300 K": 0.0022, "600 K": 0.23, "900 K": 1.3}, "second": {"300 K": 0.001, "600 K": 0.13, "900 K": 0.76}, "third": {"300 K": 0.00021, "600 K": 0.018, "900 K": 0.085}}, "undoped_carriers_of_each_sign_per_cm3": {"300 K": 1e+16, "600 K": 1.4e+18, "900 K": 9.2e+18}, "fermi_level_above_the_conduction_band_bottom_eV": {"300 K": [-0.07, -0.01, 0.09, 0.47], "600 K": [-0.17, -0.08, 0.07, 0.46], "900 K": [-0.17, -0.14, 0.03, 0.44]}, "conductivity_mass_in_electron_masses": {"300 K": [0.48, 0.49, 0.56, 0.88], "600 K": [0.56, 0.56, 0.6, 0.89], "900 K": [0.61, 0.61, 0.64, 0.91]}, "seebeck_mass_in_electron_masses": {"300 K": [0.82, 0.83, 0.77, 0.67], "600 K": [0.75, 0.74, 0.7, 0.63], "900 K": [0.69, 0.69, 0.66, 0.62]}, "highest_power_factor_over_relaxation_time_1e10_W_per_m_K2_s": {"300 K": 5.9, "600 K": 12, "900 K": 17}, "doping_at_that_power_factor_per_cm3": {"300 K": 4e+19, "600 K": 9e+19, "900 K": 1e+20}, "seebeck_coefficient_at_that_power_factor_microvolt_per_K": {"300 K": -160, "600 K": -169, "900 K": -163}, "gap_of_these_bands_eV": 0.38}, "structure": {"cell": {"a": 8.203, "b": 4.094, "c": 9.461, "beta": 107.13}, "sites": [["Ba", "2e", 0.2203, 0.25, 0.2613], ["Au", "2e", 0.099, 0.25, 0.5937], ["Sc", "2e", 0.6807, 0.25, 0.1575], ["Se", "2e", 0.1026, 0.25, 0.8697], ["Se", "2e", 0.5489, 0.25, 0.8597], ["Se", "2e", 0.7159, 0.25, 0.4528]], "relaxed_in": "r²SCAN+rVV10", "starting_structure": "a calculated one from the Alexandria database"}, "ground_state": {"method": "r²SCAN+rVV10", "program": "dft", "energy_above_hull_meV_per_atom": 45, "magnetic_order": "none"}, "notes_on_the_results": {"notes": ["The undoped crystal's own electrons and holes change the coefficient by 10 μV/K or more up to 10¹⁹ per cm³ at 600 K and up to 10¹⁹ at 900 K, and the second set's often at heavier doping and lower temperature too. Those values hang on the gap, and on giving electrons and holes the same relaxation time. r²SCAN usually makes a gap too narrow. HSE06 gives these bands a gap of 0.87 eV.", "The bands have a gap of 0.38 eV, against a gap of 0.41 eV without spin–orbit coupling.", "Within 0.3 eV of their bottom, the conduction bands have minima at Γ (one valley) and at the zone-boundary point k = (0, 0, 0.5) (one valley, 0.03 eV higher). Here k is in the reciprocal axes of the conventional cell. Valleys with a barrier of under 15 meV between them count as one. Where two bands cross, the interpolation can make the crossing look like a valley.", "The sums count the calculated bands' states within 1.2 eV of the band edges, with BoltzTraP2's limit on the Fermi function's argument (fd._FD_XMAX) set to 60. For the second set, our script finds the mean squared velocity at each energy in bins of 0.005 meV, on up to eight randomly shifted k-meshes.", "BoltzTraP2 interpolated the bands from 754 k-points that symmetry leaves distinct, and misses further points near the edges by about 1 meV. The crystal's lattice planes lie up to 9.0 Å apart, so each k-point near a band edge was put on a line of 16 across the zone, at right angles to those planes. As a check, the sums were repeated with lines of half as many, and with a Fourier series that is smoother from one line to the next, each time with other random shifts. That changes the given tables of Seebeck coefficients and conductivities by 3% or less, with a coefficient's size taken as at least 86 μV/K and at most 500.", "The values without an axis are for grains of all orientations side by side. In so low a symmetry the axes are the conductivity's principal ones, which are found anew at each doping and temperature. It can conduct under 5% as well along the third as it does at best, so the coefficient there is of little use, and a few carriers of the other sign can set it.", "The remaining notes are on the crystal's structure and ground state.", "In r²SCAN+rVV10, a gap as narrow as this crystal's is often half the real one, or less."]}, "run_times": {"this_property": ["r²SCAN single point, 2 runs (12 atoms): 13 s (36 k-points) and 25 s (140 k-points) on 4 vCPUs (AMD EPYC).", "r²SCAN single point with band energies (12 atoms, 80 k-points, bands at 141 k-points): 24 s on 16 vCPUs (AMD EPYC).", "r²SCAN single point with band energies (12 atoms, 80 k-points, bands at 5 k-points): 19 s on 4 vCPUs (AMD EPYC).", "r²SCAN+SOC single point with band energies, 3 runs (12 atoms, 60 k-points): from 27 s (bands at 44 k-points) to 68 s (bands at 81 k-points) on 16 vCPUs, summing to 2.7 min.", "r²SCAN+SOC single point with band energies, 3 runs (12 atoms, 60 k-points, bands at 178 k-points): 56 s to 11 min each on 16 vCPUs (Intel Xeon), summing to 16 min.", "BoltzTraP2, band interpolation and Boltzmann transport, 3 runs (12 atoms, 8 bands): from 9 s (391 irreducible k-points) to 11 s (754 irreducible k-points) on 4 vCPUs (AMD EPYC), summing to 30 s.", "BoltzTraP2, band interpolation and search for valleys (12 atoms, 8 bands, 226 irreducible k-points): 2 s on 4 vCPUs (Intel Xeon).", "Together these used 5.2 vCPU-hours."]}}